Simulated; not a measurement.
{"title": "A matched pair for the selective deposition of TaN: Ta(NMe₂)₅, with SiMe₂(NMe₂)₂ as the inhibitor, on Cu(111) and on SiOCH", "precursor": "Ta(NMe₂)₅ [pentakis(dimethylamido)tantalum]", "inhibitor": "SiMe₂(NMe₂)₂ [bis(dimethylamino)dimethylsilane]", "co-reactant": "NH₃ [ammonia]", "series": ["Selective deposition: each precursor, after SiMe₂(NMe₂)₂ [bis(dimethylamino)dimethylsilane], on two surfaces. The first is bare Cu(111), and the second is methylated amorphous SiO₂ (a model of SiOCH), with 2.8 Si–CH₃ and 1.4 OH per nm²", "Selective deposition: Ta(NMe₂)₅ [pentakis(dimethylamido)tantalum], after each inhibitor, on two surfaces. The first is bare Cu(111), and the second is methylated amorphous SiO₂ (a model of SiOCH), with 2.8 Si–CH₃ and 1.4 OH per nm²"], "method": "Plane-wave PAW DFT, on periodic slabs. Learned potentials quenched any glass and proposed the poses and paths, and r²SCAN+rVV10 refined the lowest, so it gives the structures, bond lengths and charges. The other functionals' energies are single points on those structures, with hybrids only where the slab has a gap. A lower pose or path may exist, and only a few sorts of first reaction were searched. On a layer those were up to three sorts at what is left of the surface, and one attack on the inhibitor.", "known_errors": "Such calculations failed our test of whether they predict a measured selectivity. A kinetic rule, which we fixed beforehand, turned their energies into a call of growth on one surface, on the other, or with no selectivity. It was right for 22 of 50 published cases (44%), where always saying “no selectivity” is right for 25. Of the 25 selective cases it got 6 and had 3 backwards, and it called 9 of the other 25 selective. Where all the functionals agreed it was right for 19 of 38. On 24 further cases it got 11, as does that same guess. This tests the slabs, the energies and that rule together, and says nothing of any one energy's accuracy. The simpler comparisons of rates that are given here weren't tested themselves, and neither they nor the methods' agreement should be read as a forecast of whether or where a film grows. Each surface is one small, ideal patch, which is taken to stay as it is. A rate is that of the most reactive site that was found, however scarce, so a face with few such sites can seem as reactive as one with many. Steps, grain boundaries, dirt, later reactions, the precursor's decomposition in the gas and the growth of nuclei are left out, so a ratio of first steps' rates isn't a film's selectivity. This method's transition states missed our check against measurements: r²SCAN+rVV10 put 18 of 19, mostly of small molecules on silicon and metals, lower against the gas than experiments do, and was off by 0.38 eV on average (76% of their mean size, or 3.7 decades in a rate at 250 °C), and rev-vdW-DF2 by 0.30 eV (59%). A second check judged r²SCAN+rVV10's mean errors by pass marks that we fixed beforehand. Its measurements are mostly of small molecules, and its desorptions mostly of weakly bound ones, near 200 K. The 55 free-energy barriers to desorption from metals were 22% off, mostly too high, which passes, but is no better than guessing one value for all (rev-vdW-DF2 was 30% off, mostly too low, and misses). Without Au and Ag r²SCAN+rVV10's error is 32%, which would miss. The 31 on bare oxides and graphite were 18% off, which passes (rev-vdW-DF2 was 29% off, and misses). The 20 prefactors of desorption were 1.5 decades off, mostly too high, which only just passes, but is no better than guessing one value for all. The 16 free-energy barriers to a first reaction on metals were 26% off, mostly too low, which misses (rev-vdW-DF2 was 26% off, mostly too low, and misses). The 14 free-energy barriers to a layer's decomposition on metals were 51% off, mostly too high, which misses, and is no better than guessing one value for all (rev-vdW-DF2 was 50% off, and misses). The worst was four times too high, in a perfect layer that left its fragments no free site, and 3 more layers gave no value. The 10 chances that a precursor reacts at a collision were 4.2 decades off, too high in 8, which misses, and is no better than guessing one value for all (rev-vdW-DF2 was 4.0 decades off, too high in 8, and misses). About half of those references are our estimates from the dose that saturates a face, whereas the calculation is for its best site. The 12 chances that H₂ or CH₄ reacts at a collision with a metal were 1.6 decades off, too high in 12, which passes (rev-vdW-DF2 was 1.0 decades off, too high in 10, and passes). The 43 full layers' densities were 27% off, which misses. On metals the outcome was right for 42 of 43 molecules that react on heating, and 18 of 27 that leave whole, which misses. Another 5 of its slowest cases hadn't ended. No rate was checked for a precursor of Mo, Ru or Hf, on a native oxide, or for any precursor on a layer. The SiOCH slab may not be in its lowest form. ", "definitions": "Energies are electronic ones, in eV, with no zero-point term. A binding energy, a top and a reaction energy count from the surface and the molecule apart, and are negative where they lie lower. A reaction's top is its highest saddle, or what stands in for one, and its products may lie higher still. Its barrier is that top above the whole molecule's bound state, as it's given. No barrier was searched between that state and the gas or a path's start, so the desorption barrier is taken as the binding's size. A reaction's values are those of the site where its path was followed, and its product may lie lower at another. A table of the fastest reaction's rates takes each method's own fastest at each temperature. But on a layer each reaction's way in from the gas was followed too, and gives the top where it's the harder step. A layer's loss counts from the intact layer, with any co-reactant apart. It's that of one of the better-held molecules, so a weaker one may go sooner, and the last ones later. A method that has no value for it is given r²SCAN+rVV10's in the fates. Those and the uptakes are a freshly dosed layer's, before any co-reactant. A star marks what is bound to the surface, and ·H a molecule or ligand that has taken up a hydrogen.", "rates": {"about": "Rates are by transition-state theory, from each named method's energies on r²SCAN+rVV10's structures, with a value for each temperature. The spread is the range of the methods' logarithms. rev-vdW-DF2 and optB88-vdW are close kin, so their agreement shows little. Gases are ideal, with their translation, rigid rotation, symmetry number and spin. Calculated vibrations are r²SCAN+rVV10's harmonic ones, of the whole molecule and of the surface's light atoms that it engages. A small imaginary one counts as real, and any under 50 cm⁻¹ is raised to that. Estimated vibrations come from a rule of ours, which turns a gas's rigid motions into soft vibrations and is fitted to calculated ones, so their prefactors are only typical ones. On 919 calculated states, most of them outside that fit, it misses the free energy's thermal part by 12% on average (about 13-fold in a rate at 280 °C), and by far more with bulky ligands, so it's shifted to match a like calculated state where there is one. For a bulky precursor that is bonded or reacting on an insulator's layer, that shift instead comes from fits of ours to how tightly its structure is held, made on about 4,000 calculated states. With each face left out in turn, they miss those states' thermal part by 5% on average (about threefold in a rate at 250 °C). They're less sure in the most crowded states, and at a top that is no saddle. Every site is taken to cover 0.2 nm², to match the calculated one, to ignore its neighbours and to trap each molecule that strikes it while it's empty. Desorption follows from that by detailed balance. “At once” marks a constant over kT/h, about 10¹³ s⁻¹, where this theory fails and no spread is given. A reaction's rate is how fast an unreacted site is converted for good, if that were its only reaction. A product can fall back until its by-product leaves, or until a further step uses it up, which is assumed to take a second. Only the time that a site spends unreacted is counted, so a rate can exceed that step's. A layer's group that leaves as a molecule counts as lost only once it's in the gas. An H atom that splits off an arriving molecule on a metal is assumed not to return. The rate includes the wait for a molecule, so it can't exceed the collisions, and methods that all reach that limit may still differ on the barrier. Tunnelling, other conformers and a weakly bound molecule's free gliding are left out, so the spread isn't the whole error. These are single steps on an ideal face, and not rates of growth.", "celsius": [150, 250, 350], "pressures_Pa": {"precursor": 10, "inhibitor": 100, "co-reactant": 100}}, "surfaces": {"Cu(111)": {"is": "bare Cu(111)", "work_function_eV": {"r²SCAN+rVV10": 4.93}}, "SiOCH": {"is": "methylated amorphous SiO₂ (a model of SiOCH), with 2.8 Si–CH₃ and 1.4 OH per nm²", "note": "This is one patch of 1.5 nm² of one glass, whose sites differ from each other and from other patches'. It has strained small rings, and hollows about 5 Å deep. Its methyls are all on top, where a real low-k film also has them inside, and often pores.", "slab's_band_edges_from_the_vacuum_eV": {"r²SCAN+rVV10": {"highest_filled": -7.73, "lowest_empty": -1.43}, "HSE06-D3(BJ)": {"highest_filled": -8.57, "lowest_empty": -1.24}}}}, "precursor_on_the_clean_surfaces": {"Cu(111)": {"cell": "0.88 nm², 64 atoms before the gas, 4×4 k-points and 510 eV", "doubts": ["Some of these results are doubtful; see the notes after them."], "whole_molecule": {"held_by": "no bond or hydrogen bond, going by distances", "shortest_distances_Å": {"its H to the face's Cu": 2.33}, "bader_charge_of_the_bound_molecule_e": 0.0, "binding_energy_eV": {"r²SCAN+rVV10": -1.32, "rev-vdW-DF2": -1.03, "optB88-vdW": -1.34, "spread": "0.31 eV (23%)"}, "vibrations": "calculated", "desorption": {"log10_prefactor_per_second_at_250_C": 18.3, "log10_rate_constant_per_second": {"r²SCAN+rVV10": [2.8, 5.8, 7.8], "rev-vdW-DF2": [6.3, 8.6, 10.1], "optB88-vdW": [2.6, 5.6, 7.6], "spread": [3.7, 3.0, 2.5]}}}, "fastest_reaction_by_r²SCAN+rVV10_at_250_C": {"equation": "Ta(NMe₂)₅ → C₁₀H₂₉N₅Ta* + H*, by C–H scission", "doubts": ["Some of these results are doubtful; see the notes after them."], "sort": "scission of one of its C–H bonds", "lengths_at_its_top_Å": {"C–H, parting": 1.8}, "bader_charge_of_the_gas's_atoms_at_its_end_e": -0.24, "reaction_energy_eV": {"r²SCAN+rVV10": -0.87, "rev-vdW-DF2": -0.47, "optB88-vdW": -0.72, "spread": "0.40 eV (46%)"}, "vibrations": "calculated", "log10_prefactor_per_second_at_250_C": 12.7, "notes_on_the_results": {"doubts": ["By r²SCAN+rVV10 at 250 °C its H could return within a second, so its rate holds only if that H is carried off.", "On its path the molecule comes near its periodic image, so the values include that contact."]}}, "other_reactions": [{"equation": "Ta(NMe₂)₅ → Ta(NMe₂)₄* + NMe₂*", "doubts": ["Some of these results are doubtful; see the notes after them."], "r²SCAN+rVV10": {"reaction_energy_eV": -0.8}, "notes_on_the_results": {"doubts": ["At 250 °C its product mostly falls back.", "On its path the molecule comes near its periodic image, so the values include that contact."]}}], "notes_on_the_results": {"doubts": ["The bound molecule comes within 2.6 Å of its periodic image, so its energy includes that contact."]}}, "SiOCH": {"cell": "1.45 nm², 109 atoms before the gas, 1×1 k-points and 540 eV", "whole_molecule": {"held_by": "1 hydrogen bond between its N and the face's H", "shortest_distances_Å": {"its N to the face's H": 1.73}, "bader_charge_of_the_bound_molecule_e": 0.07, "binding_energy_eV": {"r²SCAN+rVV10": -0.96, "rev-vdW-DF2": -0.87, "optB88-vdW": -1.21, "HSE06-D3(BJ)": -1.04, "ωB97M-V": -0.99, "spread": "0.34 eV (35%)"}, "vibrations": "calculated", "desorption": {"log10_prefactor_per_second_at_250_C": 19.6, "log10_rate_constant_per_second": {"r²SCAN+rVV10": [9.5, 11.4, 12.8], "rev-vdW-DF2": [10.6, 12.3, "at once"], "optB88-vdW": [6.5, 9.0, 10.7], "HSE06-D3(BJ)": [8.6, 10.7, 12.1], "ωB97M-V": [9.2, 11.2, 12.5], "spread": [4.1, 3.3, null]}}}, "fastest_reaction_by_r²SCAN+rVV10_at_250_C": {"equation": "O–H* + Ta(NMe₂)₅ → O–Ta(NMe₂)₄* + HNMe₂", "sort": "exchange of its NMe₂ with the face's O–H", "lengths_at_its_top_Å": {"O–H, parting": 1.16, "H–N, forming": 1.33, "Ta–O, forming": 3.36}, "reaction_energy_with_the_by_product_in_the_gas_eV": {"r²SCAN+rVV10": -1.38, "rev-vdW-DF2": -1.3, "optB88-vdW": -1.61, "HSE06-D3(BJ)": -1.58, "ωB97M-V": -1.5, "spread": "0.31 eV (22%)"}, "desorption_barrier_of_the_by_product_eV": {"r²SCAN+rVV10": 0.32, "rev-vdW-DF2": 0.19, "optB88-vdW": 0.34, "HSE06-D3(BJ)": 0.18, "ωB97M-V": 0.4, "spread": "0.22 eV (69%)"}, "vibrations": "calculated"}}}, "inhibitor_on_the_clean_surfaces": {"Cu(111)": {"cell": "0.88 nm², 64 atoms before the gas, 4×4 k-points and 510 eV", "whole_molecule": {"held_by": "no bond or hydrogen bond, going by distances", "shortest_distances_Å": {"its N to the face's Cu": 2.35}, "its_most_stretched_bond": "Si–N, by 3%", "bader_charge_of_the_bound_molecule_e": 0.01, "binding_energy_eV": {"r²SCAN+rVV10": -1.16, "rev-vdW-DF2": -0.77, "optB88-vdW": -0.94, "spread": "0.39 eV (34%)"}, "vibrations": "calculated", "desorption": {"log10_prefactor_per_second_at_250_C": 19.7, "log10_rate_constant_per_second": {"r²SCAN+rVV10": [6.9, 9.4, 11.0], "rev-vdW-DF2": [11.5, "at once", "at once"], "optB88-vdW": [9.5, 11.5, 12.8], "spread": [4.6, null, null]}}}, "fastest_reaction_by_r²SCAN+rVV10_at_250_C": {"equation": "SiMe₂(NMe₂)₂ → C₆H₁₇N₂Si* + H*, by C–H scission", "doubts": ["Some of these results are doubtful; see the notes after them."], "sort": "scission of one of its C–H bonds", "lengths_at_its_top_Å": {"C–H, parting": 1.96}, "bader_charge_of_the_gas's_atoms_at_its_end_e": -0.38, "reaction_energy_eV": {"r²SCAN+rVV10": -0.47, "rev-vdW-DF2": -0.07, "optB88-vdW": -0.18, "spread": "0.40 eV (85%)"}, "vibrations": "calculated", "log10_prefactor_per_second_at_250_C": 14.9, "notes_on_the_results": {"doubts": ["By r²SCAN+rVV10 at 250 °C its H could return within a second, so its rate holds only if that H is carried off.", "Its reaction energy is that of a lower form of the product, to which no way was calculated."]}}, "other_reactions": [{"equation": "SiMe₂(NMe₂)₂ → SiMe₂(NMe₂)* + NMe₂*", "doubts": ["Some of these results are doubtful; see the notes after them."], "r²SCAN+rVV10": {"reaction_energy_eV": -0.65}, "notes_on_the_results": {"doubts": ["At 250 °C its product mostly falls back.", "Another proposed path, which might be lower, came to nothing in DFT.", "On its path the molecule comes near its periodic image, so the values include that contact.", "Its reaction energy is that of a lower form of the product, to which no way was calculated."]}}]}, "SiOCH": {"cell": "1.45 nm², 109 atoms before the gas, 1×1 k-points and 540 eV", "whole_molecule": {"held_by": "1 hydrogen bond between its N and the face's H", "shortest_distances_Å": {"its N to the face's H": 1.6}, "bader_charge_of_the_bound_molecule_e": 0.1, "binding_energy_eV": {"r²SCAN+rVV10": -0.92, "rev-vdW-DF2": -0.86, "optB88-vdW": -1.1, "HSE06-D3(BJ)": -0.95, "ωB97M-V": -0.9, "spread": "0.24 eV (26%)"}, "vibrations": "calculated", "desorption": {"log10_prefactor_per_second_at_250_C": 18.3, "log10_rate_constant_per_second": {"r²SCAN+rVV10": [8.5, 10.4, 11.6], "rev-vdW-DF2": [9.1, 10.8, 12.0], "optB88-vdW": [6.3, 8.6, 10.1], "HSE06-D3(BJ)": [8.0, 10.0, 11.3], "ωB97M-V": [8.6, 10.5, 11.7], "spread": [2.8, 2.2, 1.9]}}}, "fastest_reaction_by_r²SCAN+rVV10_at_250_C": {"equation": "O–H* + SiMe₂(NMe₂)₂ → O–SiMe₂(NMe₂)* + HNMe₂", "sort": "exchange of its NMe₂ with the face's O–H", "lengths_at_its_top_Å": {"O–H, parting": 1.72, "H–N, forming": 1.04, "Si–O, forming": 2.26}, "reaction_energy_with_the_by_product_in_the_gas_eV": {"r²SCAN+rVV10": -1.1, "rev-vdW-DF2": -1.01, "optB88-vdW": -1.2, "HSE06-D3(BJ)": -1.18, "ωB97M-V": -1.14, "spread": "0.19 eV (17%)"}, "desorption_barrier_of_the_by_product_eV": {"r²SCAN+rVV10": 0.42, "rev-vdW-DF2": 0.39, "optB88-vdW": 0.57, "HSE06-D3(BJ)": 0.47, "ωB97M-V": 0.46, "spread": "0.18 eV (43%)"}, "vibrations": "calculated", "log10_prefactor_per_second_at_250_C": 11.1}}}, "inhibitor_layers": {"Cu(111)": {"form": "a layer of SiC₆H₁₇N₂ from SiMe₂(NMe₂)₂, held by C–Cu bonds (SiMe₂(NMe₂)₂ → SiC₆H₁₇N₂* + ½ H₂)", "molecules_in_the_cell": 3, "molecules_per_nm2": 2.0, "height_Å": 6.1, "bonds_to_the_face": {"C–Cu": {"for_each_molecule": 1.7, "mean_Å": 2.16}, "N–Cu": {"for_each_molecule": 0.7, "mean_Å": 2.19}}, "share_of_the_face_hidden_from_above": 0.95, "widest_opening_from_above_Å": 1.1, "widest_opening_with_one_missing_Å": 5.5, "energy_of_adding_the_first_eV": {"r²SCAN+rVV10": -0.42, "rev-vdW-DF2": 0.03, "optB88-vdW": -0.05, "spread": "0.45 eV (107%)"}, "notes_on_the_results": {"doubts": ["By r²SCAN+rVV10 this form wouldn't be taken up in 100 s at 100 Pa and then stay for a second, between 100 and 300 °C, so the layer may not form.", "At 200 °C, with the inhibitor at 100 Pa and what it gives off at 0.1 Pa, this layer's free energy is about 1.4 eV a cell above that of the clean face, by r²SCAN+rVV10 and a lone molecule's thermal terms. So it would fill only with more of the inhibitor, or less of that gas."]}}, "SiOCH": {"form": "a layer of SiC₄H₁₂N from SiMe₂(NMe₂)₂, held by Si–O bonds, in place of some of the face's H (SiMe₂(NMe₂)₂ + H* → SiC₄H₁₂N* + C₂H₇N)", "doubts": ["Some of these results are doubtful; see the notes after them."], "molecules_in_the_cell": 1, "molecules_per_nm2": 0.7, "height_Å": 3.2, "bonds_to_the_face": {"Si–O": {"for_each_molecule": 1.0, "mean_Å": 1.64}}, "share_of_the_face_hidden_from_above": 0.26, "widest_opening_from_above_Å": 9.1, "face's_protons_left_in_the_cell": {"O–H": 1}, "energy_of_adding_the_first_eV": {"r²SCAN+rVV10": -1.12, "rev-vdW-DF2": -1.04, "optB88-vdW": -1.25, "HSE06-D3(BJ)": -1.21, "ωB97M-V": -1.17, "spread": "0.21 eV (19%)"}, "loss_by_NH₃": {"equation": "C₄H₁₂NSi* + NH₃ → C₄H₁₄N₂Si + H*", "reaction_energy_with_the_by_product_in_the_gas_eV": {"r²SCAN+rVV10": 1.14, "rev-vdW-DF2": 1.08, "optB88-vdW": 1.31, "HSE06-D3(BJ)": 1.24, "ωB97M-V": 1.2, "spread": "0.23 eV (20%)"}, "vibrations": "calculated", "log10_rate_per_molecule_per_second": {"r²SCAN+rVV10": [-13.5, -10.7, -8.8], "rev-vdW-DF2": [-12.7, -10.1, -8.3], "optB88-vdW": [-12.7, -10.1, -8.3], "HSE06-D3(BJ)": [-14.1, -11.2, -9.2], "ωB97M-V": [-13.9, -11.1, -9.1], "spread": [1.4, 1.1, 0.9]}}, "notes_on_the_results": {"doubts": ["The layer that we call full hides 26% of the face, not counting the face's own groups, and has an opening 9.1 Å wide. One more molecule can be added, and only our criterion on its energy stops the layer there."]}}}, "precursor_on_a_full_layer": {"Cu(111)": "It wasn't calculated, since this layer isn't shown to stay at any of these temperatures, by any of the methods.", "SiOCH": {"cell": "1.45 nm², with 126 atoms in the slab and its layer, 1×1 k-points and a cutoff of 540 eV", "whole_molecule": {"held_by": "no bond or hydrogen bond, going by distances", "shortest_distances_Å": {"its C to the face's H": 2.7}, "height_of_its_Ta_above_the_undisturbed_layer's_highest_heavy_atom_Å": 1.2, "bader_charge_of_the_bound_molecule_e": 0.01, "binding_energy_eV": {"r²SCAN+rVV10": -0.74, "rev-vdW-DF2": -0.66, "optB88-vdW": -1.04, "HSE06-D3(BJ)": -0.84, "ωB97M-V": -0.85, "spread": "0.38 eV (51%)"}, "vibrations": "estimated", "desorption": {"log10_rate_constant_per_second": {"r²SCAN+rVV10": [12.1, "at once", "at once"], "rev-vdW-DF2": ["at once", "at once", "at once"], "optB88-vdW": [8.6, 10.7, 12.2], "HSE06-D3(BJ)": [10.9, 12.6, "at once"], "ωB97M-V": [10.8, 12.5, "at once"]}}}}}, "precursor_on_a_layer_with_one_molecule_missing": {"Cu(111)": "It wasn't calculated, since this layer isn't shown to stay at any of these temperatures, by any of the methods.", "SiOCH": "The cell holds one molecule, so this is the clean surface."}, "comparison": {"about": "These are calculated steps on ideal slabs, and no forecast of whether or where a film grows, even where the methods agree. A rule that we built on such steps called 22 of 50 published cases of selective deposition rightly (44%), where always saying “no selectivity” gets 25. What follows comes from the same states as the rates above. The precursor's uptake is how often an empty site gains it for at least a second. Where the bound molecule stays that long, every collision is assumed to count, less any that a calculated saddle before that state turns back. Otherwise it's the collisions times the chance of its likeliest reaction that leaves its central atom there. It has a range where a product can fall back or carry that atom off, or where the whole molecule, if it ignored its neighbours, would fill most sites but leaves within a second, as the further step that uses that state up takes a second or no time. Where r²SCAN+rVV10 has a by-product leave within that second, its calculated exit is the further step, and gives no range. By our own criterion the inhibitor stays where a lone molecule takes the layer's form within 100 s at 100 Pa, and then can't return to the gas within a second. A form that loses an H to a metal, or an acidic one to a bare metallic nitride's N or a metal's adsorbed O (whose hop to the metal is assumed), stays instead unless it's over 0.2 eV uphill in free energy, with that H adsorbed or gone as H₂ at 0.1 Pa, and always where we lack the H's energy. The layer is then taken to be complete, unless heat removes one of its molecules, or takes one over the top of a scission on a metal (other than a β hydrogen's), within a second, which may only thin it, and the precursor then has no rate. Nor has it where a form that wouldn't last crosses such a top, or loses one of two fragments other than H, sooner than it returns to the gas. Otherwise, where no form stays the surface is taken to be clean, though a few molecules may still break there, and where only another form does, whose layer wasn't calculated, the precursor has no rate. A layer is full by our own cut-off on what a further molecule gains, and a missing molecule's site is as it was before the inhibitor came. Further bonds, cross-links and reactions of a molecule's leftover ligands are left out, and only a few sorts of loss were searched. A form that has given off a by-product is assumed not to return, though on a hydroxylated oxide it might, by taking a neighbouring OH's proton.", "the_inhibitor's_fate": {"Cu(111)": {"r²SCAN+rVV10": ["has no known fate (its layer's energies and a lone molecule's disagree)", "doesn't stay", "doesn't stay"], "rev-vdW-DF2": ["doesn't stay", "doesn't stay", "doesn't stay"], "optB88-vdW": ["doesn't stay", "doesn't stay", "doesn't stay"]}, "SiOCH": {"note": "These leave out its decomposition, which has no calculated rate.", "r²SCAN+rVV10": ["stays", "stays", "stays"], "rev-vdW-DF2": ["stays", "stays", "stays"], "optB88-vdW": ["stays", "stays", "stays"], "HSE06-D3(BJ)": ["stays", "stays", "stays"], "ωB97M-V": ["stays", "stays", "stays"]}}, "log10_of_the_precursor's_uptake_on_Cu(111)_over_that_on_SiOCH": {"without the inhibitor": {"r²SCAN+rVV10": [0.0, 0.0, -0.2], "rev-vdW-DF2": [-0.9, -1.8, -2.2], "optB88-vdW": [0.0, -0.1, -0.5], "spread": [0.9, 1.8, 2.0]}}, "at_250_C": {"the inhibitor": "By r²SCAN+rVV10, on Cu(111) the inhibitor doesn't stay, and on SiOCH it stays. On SiOCH one more molecule would still lower the free energy, by about 0.5 eV, so a real layer may be denser, and may block better. On SiOCH the layer that we call full hides only 26% of the face, not counting any groups of the face's own. On SiOCH each of its molecules keeps a reactive group on its Si, whose further reactions are left out. On SiOCH no rate is given for the layer's loss by heat.", "without the inhibitor": "By r²SCAN+rVV10, on Cu(111) the precursor is taken up by reacting (Ta(NMe₂)₅ → C₁₀H₂₉N₅Ta* + H*, by C–H scission), at about 10^4 s⁻¹. On Cu(111) that holds only if the H that it loses doesn't return, which is unlikely unless it reacts further, as the step is uphill in free energy even with that H gone as H₂. On SiOCH the precursor is taken up by reacting (O–H* + Ta(NMe₂)₅ → O–Ta(NMe₂)₄* + HNMe₂), at about 10^4 s⁻¹. Its calculated uptake is within tenfold on the two by r²SCAN+rVV10 and optB88-vdW, but at least tenfold faster on SiOCH by rev-vdW-DF2. It's over 1 s⁻¹ on both by all 3 methods."}}}